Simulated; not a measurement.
{"formula": "Ca8Mg2Rh", "space_group": "C2/m", "property": "optical response and colour of a metal", "method": {"name": "r²SCAN", "program": "dft", "known_error": "In our tests on 21 metals, its reflectance near 633 nm missed the measured one by 4 percentage points in the median, but by 19 to 28 in copper, TiN and AuAl₂, and in an earlier test by 38 in VN."}, "notes": ["The spectrum is that of independent particles, without local fields or spin–orbit coupling. The free electrons' damping isn't calculated, but taken as 0.1 eV. The transitions between bands are smeared by 0.1 eV, and their lifetimes, which would smooth peaks and dips, are left out.", "A reflectance is a flat surface's at normal incidence, and the colour is that of its mirror reflection in daylight. They and ε are means over polarisations. The film is free-standing and has that mean ε, and the sunlight is AM1.5G. The sphere is far smaller than the wavelength, and a value for a range is a mean over photon energy.", "The lowest plasmon is taken as the first energy at which ε₁ rises through zero with an ε₂ under 2, or under 5 if that zero is sharp. The strongest peak of energy loss can lie far higher. Over 8 eV ε₁ often grazes zero, so the plasmon can be many eV wide, and another zero could have counted. Its energy hasn't been tested against measurement."], "values": {"unscreened_plasma_energy_of_free_electrons_eV": 2.96, "least_unscreened_plasma_energy_over_polarisations_eV": 2.76, "polarisation_of_plasmon_and_onset": "in the direction in which the crystal conducts best", "lowest_plasmon_eV": 9.19, "interband_onset_eV": null, "reflectance_percent": {"450 nm": 51, "550 nm": 63, "633 nm": 66, "650 nm": 66}, "permittivity_at_633_nm": {"ε1": -7.4, "ε2": 6.8}, "interband_ε2": {"0.5 eV": 95, "0.75 eV": 42, "1 eV": 22, "1.25 eV": 14, "1.5 eV": 8.9, "2 eV": 6.5, "3 eV": 3.8, "5 eV": 2.7}, "plasmonic_quality_−ε1/ε2_at_633_nm": 1.1, "colour_CIELAB": {"L*": 83, "a*": -2, "b*": 10, "C*": 10}, "sunlight_absorbed_by_an_opaque_piece_percent": 30, "daylight_through_a_10_nm_film_percent": 54, "width_of_hyperbolic_range_eV": 0.0, "absorption_of_a_small_sphere_in_water_um2_per_um3": {"400 to 700 nm": 53, "700 to 1350 nm": 6.2}, "mean_interband_ε2_from_800_to_2500_nm": 30}, "structure": {"cell": {"a": 19.073, "b": 5.775, "c": 7.23, "beta": 110.65}, "sites": [["Ca", "4i", 0.0921, 0, 0.3998], ["Ca", "4i", 0.1369, 0, 0.9411], ["Ca", "4i", 0.2941, 0, 0.7267], ["Ca", "4i", 0.4862, 0, 0.2145], ["Mg", "4i", 0.319, 0, 0.2849], ["Rh", "2a", 0, 0, 0]], "relaxed_in": "r²SCAN", "starting_structure": "a calculated one from the Alexandria database"}, "ground_state": {"method": "r²SCAN", "program": "dft", "energy_above_hull_meV_per_atom": 56, "magnetic_order": "none"}, "notes_on_the_results": {"notes": ["The free electrons' plasma energy is 2.96 eV (3.2 along b, 2.9 at 11° from c and 2.8 at 31° from a). The plasmon is given for light polarised in the direction in which the crystal conducts best. With the transitions between bands, the lowest plasmon lies at 9.19 eV, where that polarisation's ε₁ rises through zero and ε₂, with the free electrons' part, is 0.33.", "For light polarised in the direction in which the crystal conducts best, the ε₂ of the transitions between bands is already over 1 at 0.3 eV, the lowest energy that is looked at, so no onset is given. A clear window, in which it stays under 1 just above the plasmon, is looked for only where the plasmon lies under 5 eV.", "At 633 nm, depending on the polarisation, the reflectance runs from 63 to 67%, a contrast of 4 points.", "Between 0.5 and 5 eV, a small sphere of it in water absorbs with its most prominent peak at 3.44 eV, where its cross-section for each volume is 90 μm² per μm³ and ε is −1.7 + 2.8i for the polarisation that absorbs most. The sphere's plasmon needs ε₁ near −3.5 and a small ε₂."]}, "run_times": {"this_property": ["r²SCAN single point with independent-particle optics (11 atoms, 200 k-points, 100-point k-mesh for the optics, 204 bands, k·p interpolation between the k-points): 61 s on 16 vCPUs (AMD EPYC)."]}}